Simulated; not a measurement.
{"material": "amorphous SiO₂/largely crystalline HfO₂ with an oxide layer of 75% Sc and 25% Y", "family": "dipole layers between amorphous silica and largely crystalline hafnia", "design": {"dopant": "Y", "codopant": "Sc", "share": 75}, "added_cations_1e14_per_cm2": {"Sc": 5.44, "Y": 1.81}, "method": "Learned potentials made this structure. NEP89 quenched the two films, and PET-MAD relaxed them, and then, with every mass set to 25 u, melted the middle of the stack at 5000 K, held it at 3200 K for 4.5 ps, cooled it to 1400 K in 9 ps and then to 100 K, and relaxed it. r²SCAN at 500 eV (PAW, Γ point, dipole correction) then relaxed it for up to 12 steps, towards 0.12 eV/Å. Atoms tagged 0 stayed where the potentials put them, and those tagged 2 moved as one body. The undoped stacks' and crystalline oxides' values were calculated beforehand in the DFT code, with the same PAW files. A threshold shift is the vacuum step of a blank, which is the same stack with a layer of HfO₂, less this stack's.", "check_against_measurements": "This method missed its check: for six elements, differences between mean shifts were 0.32 V off, where 0.25 was allowed and predicting no change gives 0.44. That supports a large change's direction, and not its size. The other quantities are unchecked. Measured with Sc alone, in other stacks: −0.05 V for a whole film of its oxide, with fixed charge taken out (Adachi et al., ECS Transactions 11(4), 157, 2007). Measured with Y alone, in other stacks: −0.14 V for 0.1 nm of its oxide, and −0.22 V for 0.7 nm (Zheng et al., IEEE Transactions on Electron Devices, 2022).", "limits": "There is no silicon channel, gate metal or fixed charge, and the layer was put at the interface by hand. The potentials have no explicit long-range electrostatics. PET-MAD's energies favour large dipoles more than r²SCAN's do, so it probably exaggerates differences between layers. The slab's free faces can set its gap. The melt's height is fixed by an assumed volume for each oxide, which the added thickness mostly repeats.", "note": "This is one small glass. Its step scatters from glass to glass by 0.6 to 1.2 V, depending on the layer, so only the mean of many is a prediction. A state's shares are as the DFT code divides it among the atoms, and another division would give other shares.", "zero_of_the_shifts": "The blank only adds HfO₂ to HfO₂, which should shift nothing, yet its vacuum step lies 0.26 ± 0.05 V from that of the stack with no layer, for an unknown cause. So the zero of these shifts is unsure by about that much, and those from the blank were mostly more negative than the measured ones. This layer's mean shift is negative from the blank and positive from the stack with no layer, so the calculation doesn't show which way it moves a threshold.", "threshold_shift_of_all_cells_V": {"mean": -0.136, "standard_error": 0.066, "cells": 128, "mean_from_the_stack_with_no_layer": 0.129}, "r2SCAN": {"vacuum_step_hafnia_less_silica_eV": -0.841, "slab_gap_eV": 3.929, "highest_filled_state_shares": {"Si": 0.0, "O": 0.94, "Hf": 0.05, "Y": 0.0, "Sc": 0.01}, "lowest_empty_state_shares": {"Si": 0.01, "O": 0.35, "Hf": 0.43, "Y": 0.09, "Sc": 0.11}, "threshold_shift_V": -1.251, "largest_force_left_eV_per_angstrom": 0.102, "dopants": {"Sc": {"effective_coordination_number": 4.55, "oxygen_bond_angstrom": 2.063, "share_of_its_oxygens_on_Si": 0.41, "share_of_its_oxygens_on_Hf": 0.59}, "Y": {"effective_coordination_number": 4.74, "oxygen_bond_angstrom": 2.239, "share_of_its_oxygens_on_Si": 0.2, "share_of_its_oxygens_on_Hf": 0.6}}, "Si_O_Si_bridges": 41, "oxygens_on_one_Si": 14, "O_O_bonds": 0}, "structure_from_the_learned_potentials": {"cell_angstrom": [10.5, 10.5, 29.0], "elements": "Si O Si Si Si O O O O Si O O Si O O O O O Si O O Si O O Si Si O Si O Si O O O O Si O O Si O Si O O O Si Si O Si Si Si O Si O O O Si O O O O O O O O Si O O O O O Si O O O Hf Hf Hf Hf Hf Hf O Hf O Hf O O O O O Hf Hf O O O O Hf O O O Hf O O O O O Hf O O O O Hf Hf Hf Hf O O O O O O O O Hf O Hf O O O Hf O O O O Hf O O O O Hf O Hf O O Hf O O O O Y O O Sc Sc O O Y Sc Sc O O Sc O Sc O O", "tags": "11110110001110111110001100100110001001000111100100111100011001000011011112122121111121212221122221111212121121221211221111211221112211222222122211111111111111111111", "positions_angstrom": [[10.067, 8.755, 11.48], [9.001, 9.896, 11.871], [5.738, 1.42, 11.863], [2.136, 6.933, 9.403], [8.864, 7.868, 6.405], [9.829, 1.922, 12.396], [1.15, 5.641, 9.614], [5.533, 2.681, 6.742], [7.373, 4.471, 6.102], [2.384, 2.802, 8.958], [2.982, 9.102, 12.797], [9.407, 4.16, 10.309], [4.904, 4.246, 11.541], [10.433, 10.126, 8.633], [3.264, 9.7, 10.011], [8.824, 1.188, 9.912], [9.571, 7.926, 10.16], [3.346, 1.767, 9.728], [8.132, 7.569, 9.477], [9.747, 3.645, 5.453], [7.304, 3.575, 8.546], [9.928, 2.061, 5.833], [7.328, 1.233, 12.231], [8.794, 8.176, 14.764], [4.35, 5.27, 8.862], [6.373, 3.944, 7.252], [2.302, 7.483, 10.902], [0.784, 9.171, 7.621], [3.167, 4.187, 8.743], [2.212, 4.611, 12.85], [0.74, 4.628, 12.056], [6.188, 0.344, 5.723], [8.029, 0.079, 7.569], [1.421, 7.861, 8.306], [0.494, 4.42, 10.439], [2.064, 2.247, 7.494], [4.922, 0.519, 8.076], [5.146, 2.166, 18.754], [10.311, 8.581, 6.484], [8.949, 4.845, 6.235], [3.718, 6.763, 8.941], [7.442, 4.832, 16.29], [6.451, 9.109, 16.304], [8.473, 4.591, 9.076], [4.235, 0.425, 9.564], [1.906, 10.106, 6.937], [2.13, 1.106, 6.361], [8.847, 0.98, 11.552], [5.07, 1.144, 6.576], [5.334, 5.141, 7.593], [2.453, 9.057, 11.294], [5.029, 1.454, 13.322], [5.374, 0.376, 10.71], [7.809, 5.952, 9.647], [7.746, 10.481, 5.963], [3.649, 1.097, 5.777], [9.071, 6.394, 5.73], [1.933, 3.418, 13.894], [5.603, 2.872, 11.161], [9.815, 1.931, 7.462], [0.899, 1.515, 5.362], [8.072, 3.514, 13.823], [9.45, 4.824, 7.792], [9.256, 0.728, 8.401], [8.181, 7.773, 7.89], [7.981, 8.925, 5.523], [2.644, 6.008, 13.463], [8.682, 0.114, 18.024], [8.751, 1.072, 5.246], [9.222, 7.014, 13.763], [6.939, 8.203, 10.299], [1.114, 3.042, 9.887], [6.477, 8.925, 19.254], [7.098, 9.194, 23.325], [3.816, 7.568, 13.852], [8.848, 6.61, 22.226], [5.345, 1.358, 22.224], [4.99, 7.975, 16.947], [5.345, 6.608, 22.227], [8.522, 0.752, 15.59], [7.125, 7.077, 19.343], [9.488, 3.749, 18.305], [9.39, 4.995, 16.558], [3.898, 9.293, 18.073], [1.844, 10.489, 23.695], [8.857, 1.357, 20.167], [0.1, 5.202, 21.747], [5.392, 7.864, 12.814], [0.097, 9.197, 23.326], [1.845, 6.608, 22.231], [0.093, 10.451, 21.742], [0.209, 5.96, 17.837], [0.091, 8.893, 16.901], [3.594, 10.446, 21.74], [0.096, 3.945, 23.328], [7.097, 2.471, 21.936], [1.844, 2.795, 23.751], [5.613, 5.063, 12.701], [8.442, 9.257, 16.36], [6.516, 1.662, 18.052], [1.812, 1.141, 20.161], [8.847, 8.046, 23.753], [3.694, 1.498, 18.334], [5.345, 10.487, 23.696], [7.273, 0.213, 19.476], [0.097, 7.727, 21.936], [9.799, 5.71, 14.608], [1.533, 9.346, 19.075], [8.844, 10.488, 23.7], [3.497, 5.415, 19.521], [8.847, 1.359, 22.226], [3.596, 9.194, 23.324], [10.486, 0.253, 19.576], [1.846, 8.048, 23.754], [10.078, 3.278, 15.782], [5.251, 6.449, 20.145], [7.098, 10.444, 21.74], [3.595, 7.721, 21.938], [5.309, 1.148, 20.096], [5.097, 6.353, 15.336], [3.378, 3.754, 16.412], [3.286, 10.369, 19.644], [0.096, 2.479, 21.933], [5.138, 4.86, 16.726], [0.925, 9.592, 11.22], [7.097, 7.721, 21.937], [8.843, 5.237, 23.697], [10.352, 7.85, 18.624], [0.564, 1.259, 17.786], [1.734, 6.391, 20.047], [5.346, 2.795, 23.75], [3.592, 5.194, 21.744], [0.171, 4.861, 19.565], [9.395, 9.093, 19.848], [7.094, 5.195, 21.742], [3.595, 2.472, 21.936], [5.344, 5.236, 23.7], [3.595, 3.943, 23.327], [8.848, 2.796, 23.753], [1.843, 1.36, 22.222], [3.738, 6.162, 17.737], [5.346, 8.046, 23.751], [7.096, 3.943, 23.325], [1.846, 5.238, 23.707], [1.941, 3.956, 19.103], [4.95, 3.783, 18.753], [2.582, 1.249, 15.85], [6.995, 1.806, 14.514], [5.18, 5.227, 10.266], [8.509, 7.63, 17.745], [3.58, 2.537, 14.787], [9.275, 1.897, 17.161], [7.895, 6.415, 13.007], [6.182, 6.464, 17.747], [2.07, 9.796, 16.67], [2.161, 2.599, 17.496], [6.892, 5.033, 14.282], [10.24, 7.645, 12.659], [5.565, 3.431, 15.168], [10.074, 3.41, 13.689], [9.044, 6.363, 19.995], [6.414, 6.842, 11.635], [3.314, 4.08, 11.764], [3.476, 8.484, 15.6]]}, "structure_after_r2SCAN": {"cell_angstrom": [10.5, 10.5, 29.0], "elements": "Si O Si Si Si O O O O Si O O Si O O O O O Si O O Si O O Si Si O Si O Si O O O O Si O O Si O Si O O O Si Si O Si Si Si O Si O O O Si O O O O O O O O Si O O O O O Si O O O Hf Hf Hf Hf Hf Hf O Hf O Hf O O O O O Hf Hf O O O O Hf O O O Hf O O O O O Hf O O O O Hf Hf Hf Hf O O O O O O O O Hf O Hf O O O Hf O O O O Hf O O O O Hf O Hf O O Hf O O O O Y O O Sc Sc O O Y Sc Sc O O Sc O Sc O O", "tags": "11110110001110111110001100100110001001000111100100111100011001000011011112122121111121212221122221111212121121221211221111211221112211222222122211111111111111111111", "positions_angstrom": [[10.114, 8.779, 11.437], [9.044, 9.909, 11.846], [5.8, 1.461, 11.87], [2.14, 6.937, 9.398], [8.864, 7.868, 6.405], [9.904, 1.934, 12.357], [1.15, 5.649, 9.596], [5.533, 2.681, 6.742], [7.373, 4.471, 6.102], [2.384, 2.802, 8.958], [2.999, 9.115, 12.785], [9.414, 4.176, 10.315], [4.967, 4.275, 11.542], [10.433, 10.126, 8.633], [3.311, 9.694, 10.003], [8.833, 1.209, 9.903], [9.593, 7.937, 10.135], [3.348, 1.77, 9.732], [8.15, 7.578, 9.472], [9.747, 3.645, 5.453], [7.304, 3.575, 8.546], [9.928, 2.061, 5.833], [7.385, 1.248, 12.238], [8.984, 8.24, 14.75], [4.35, 5.27, 8.862], [6.373, 3.944, 7.252], [2.312, 7.49, 10.892], [0.784, 9.171, 7.621], [3.167, 4.187, 8.743], [2.255, 4.672, 12.844], [0.793, 4.655, 12.035], [6.188, 0.344, 5.723], [8.029, 0.079, 7.569], [1.421, 7.861, 8.306], [0.504, 4.431, 10.433], [2.064, 2.247, 7.494], [4.922, 0.519, 8.076], [5.412, 2.338, 18.678], [10.311, 8.581, 6.484], [8.949, 4.845, 6.235], [3.718, 6.763, 8.941], [7.604, 4.965, 16.245], [6.659, 9.296, 16.222], [8.475, 4.595, 9.08], [4.257, 0.439, 9.574], [1.906, 10.106, 6.937], [2.13, 1.106, 6.361], [8.893, 0.999, 11.545], [5.07, 1.144, 6.576], [5.334, 5.141, 7.593], [2.484, 9.063, 11.281], [5.1, 1.535, 13.331], [5.389, 0.424, 10.727], [7.82, 5.962, 9.647], [7.746, 10.481, 5.963], [3.649, 1.097, 5.777], [9.071, 6.394, 5.73], [1.978, 3.512, 13.921], [5.679, 2.908, 11.157], [9.815, 1.931, 7.462], [0.899, 1.515, 5.362], [8.156, 3.516, 13.806], [9.45, 4.824, 7.792], [9.256, 0.728, 8.401], [8.181, 7.773, 7.89], [7.981, 8.925, 5.523], [2.706, 6.07, 13.44], [8.894, 0.248, 17.971], [8.751, 1.072, 5.246], [9.331, 7.069, 13.728], [6.963, 8.233, 10.277], [1.112, 3.05, 9.879], [6.707, 9.104, 19.194], [7.364, 9.388, 23.258], [3.896, 7.616, 13.854], [9.114, 6.804, 22.159], [5.611, 1.552, 22.157], [5.205, 8.157, 16.884], [5.611, 6.801, 22.16], [8.723, 0.89, 15.544], [7.365, 7.258, 19.273], [9.689, 3.935, 18.274], [9.551, 5.15, 16.535], [4.136, 9.476, 18.007], [2.11, 10.683, 23.628], [9.12, 1.534, 20.094], [0.366, 5.395, 21.68], [5.42, 7.926, 12.758], [0.363, 9.39, 23.259], [2.111, 6.802, 22.164], [0.359, 10.644, 21.675], [0.421, 6.116, 17.771], [0.303, 9.061, 16.855], [3.86, 10.64, 21.673], [0.363, 4.138, 23.261], [7.363, 2.665, 21.869], [2.11, 2.989, 23.684], [5.695, 5.107, 12.683], [8.662, 9.399, 16.31], [6.785, 1.853, 17.971], [2.081, 1.31, 20.083], [9.114, 8.239, 23.686], [3.965, 1.666, 18.269], [5.611, 10.68, 23.63], [7.524, 0.378, 19.432], [0.363, 7.921, 21.869], [9.907, 5.752, 14.537], [1.78, 9.512, 19.002], [9.11, 10.681, 23.634], [3.731, 5.597, 19.48], [9.113, 1.553, 22.159], [3.863, 9.388, 23.257], [10.742, 0.416, 19.521], [2.112, 8.242, 23.688], [10.186, 3.412, 15.759], [5.497, 6.631, 20.081], [7.364, 10.638, 21.673], [3.861, 7.914, 21.872], [5.578, 1.336, 20.025], [5.252, 6.464, 15.268], [3.528, 3.942, 16.383], [3.555, 10.555, 19.582], [0.362, 2.672, 21.866], [5.322, 5.029, 16.693], [0.966, 9.62, 11.166], [7.363, 7.915, 21.87], [9.109, 5.43, 23.631], [10.612, 8.012, 18.582], [0.76, 1.45, 17.746], [1.969, 6.592, 19.972], [5.612, 2.988, 23.683], [3.858, 5.388, 21.677], [0.4, 5.042, 19.51], [9.639, 9.258, 19.791], [7.36, 5.389, 21.675], [3.861, 2.665, 21.87], [5.61, 5.43, 23.633], [3.861, 4.137, 23.261], [9.114, 2.989, 23.686], [2.109, 1.554, 22.155], [3.959, 6.334, 17.7], [5.612, 8.24, 23.684], [7.362, 4.136, 23.259], [2.112, 5.432, 23.64], [2.177, 4.135, 19.088], [5.186, 3.951, 18.7], [2.786, 1.42, 15.856], [7.059, 1.828, 14.552], [5.199, 5.234, 10.247], [8.744, 7.791, 17.699], [3.71, 2.714, 14.769], [9.441, 2.059, 17.147], [7.972, 6.502, 13.006], [6.401, 6.664, 17.672], [2.274, 9.964, 16.626], [2.378, 2.768, 17.504], [7.029, 5.065, 14.25], [10.333, 7.668, 12.601], [5.711, 3.527, 15.174], [10.149, 3.419, 13.686], [9.297, 6.544, 19.939], [6.477, 6.887, 11.643], [3.381, 4.101, 11.798], [3.653, 8.616, 15.569]]}, "run_times": ["melt and quench of 2 cells with the learned potential PET-MAD, 64 runs (164 atoms): 3,015 to 5,520 s each on 4 vCPUs (AMD EPYC, Intel Xeon).", "r²SCAN relaxation, 128 runs (164 atoms): 101 to 997 s each on 16 vCPUs (AMD EPYC, Intel Xeon).", "HSE06 single point, 4 runs (164 atoms): 421 to 898 s each on 16 vCPUs (AMD EPYC, Intel Xeon)."]}